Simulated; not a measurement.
{"what": "The least recoil energy that knocks O off a surface, as in sputtering and in the ion step of plasma atomic layer etching", "surface": "bare Ru(10-10), then modified (added O: 12 in the cell, or 13.1 per nm²)", "kick": "It's given to the O atom, along the outward normal.", "series": "Other records change the material, its ending, the modifier, its coverage, the kicked atoms or the angle.", "method": "Born–Oppenheimer molecular dynamics in plane-wave PAW DFT, with r²SCAN in VASP, a cutoff of 400 eV and no dipole correction. It has a shifted 2×2 mesh, Gaussian smearing of 0.2 eV, whose free energy it follows, and the PAW files O and Ru.", "search": "The kicked atoms are given one common velocity, and the rest start still, at 0 K. Velocity Verlet moves them on VASP's forces, with no thermostat and a time step that keeps each move under about 0.1 Å. As bonds stretch, the electrons are solved again from spin-polarised starts, and a lower state is taken. A trial near the threshold then goes back to about where that state became the lower. The energy that it still gains is added to the outward motion of the kicked atoms and their ligands. A trial ends once the leading atom has turned back, or has come clear, with whatever it carries, by 2.5 Å more than the covalent radii's sum and at least 4 Å, or by 0.8 Å less once it's over the whole slab and pulled by under 0.2 eV/Å. One that does neither in 1.6 ps or 700 steps, or that nears the slab's next image, counts as not leaving. One that is clear counts as leaving if it has energy to spare. That is its kinetic energy along the normal, less the binding that remains and the numerical drift of the total energy, of which a hot molecule, or one with atoms that weren't kicked, is charged only its rise's share. The binding comes from the slab and the fragment calculated apart, each neutral and as it stands. Kicks are tried until one that takes it off and one that doesn't lie within 6%. That assumes that a stronger kick never does less, which can fail where the atom runs into others or can take them with it. Where that seemed likely, a weaker kick was tried too.", "limits": "This is one site and one direction, and counts only the first flight. What leaves is taken to be neutral, and the electrons stay in their lowest state that was found. Their total spin is free to change, which a real flight may be too quick for, and would then cost more. There are no vibrations, which would spread the threshold, and no spin–orbit coupling, which would lower it for a heavy open-shell atom. It isn't the ion energy at which sputtering begins, since an ion passes on only part of its energy, and that has to be turned outwards.", "check_against_measurements": "Three thresholds in r²SCAN were checked against electron-beam damage. A threshold's largest part is the energy to free an atom, which was checked by 24 elements' cohesive energies, without zero-point or spin–orbit terms. In r²SCAN those are a mean of 0.36 eV (6%) off, and the differences between elements 0.51 eV (25%), of which 94% have the right sign. The three thresholds meet the marks that were set beforehand, but those differences miss theirs, of 20%, so a comparison between elemental solids is rough. Its bonds to other elements weren't checked.", "slab": "Ru₆₄O₁₂, over 92 Å². The slab was cut from the bulk crystal, with 8 atomic layers. The lowest 2 are held at the bulk's places. The modified layer is the lowest, in r²SCAN+rVV10 in our DFT code, of those that learned potentials proposed after 17,906 trial structures. A plasma leaves a layer that is less ordered, and often thicker. Its lattice is r²SCAN+rVV10's, from our DFT code. Its free atoms were relaxed in r²SCAN in VASP, to a largest force of 0.04 eV/Å.", "threshold_in_r²SCAN": {"eV": 4.92, "between_eV": [4.835, 5.101], "found": "where the spare energy vanishes, by interpolation", "the_O_leaves_just_above_it_as": "O", "ratio_to_the_frozen_removal_energy": 1.03}, "the_kicked_atoms": {"about": "In r²SCAN, before the kick. Bonds are judged by distance, up to 1.25 times the covalent radii's sum, but none is counted between a compound's cations, and only one for an H on a non-metal. Bader's charges scatter by about 0.1 e between like atoms.", "kicked_mass_Da": 16.0, "depth_of_the_O_under_the_highest_atom_Å": 0.0, "bonds_to_the_rest_Å": {"O–Ru": [1.91, 1.91]}, "Bader_charges_e": {"the_kicked_O": -0.66, "mean_of_the_atoms_that_hold_it": {"Ru": 0.71}}}, "frozen_removal_energy": {"about": "The energy to take the kicked atoms far away with every atom frozen, theirs and the slab's, as single points on the r²SCAN structure. The slab and the free atoms are each neutral, and each the lowest that a few starting spins led to. The other methods start from r²SCAN's electronic states, and only rVV10 has long-range dispersion. Nothing relaxes, so it's more than a desorption energy.", "eV": {"r²SCAN": 4.79, "r²SCAN+rVV10": 4.92, "PBEsol": 5.62, "RPBE": 4.55}, "the_methods": "agree that it costs energy", "spread_eV": 1.07, "spread_%_of_r²SCAN's": 22.4, "moments_in_r²SCAN_μB": {"free O": 2, "the slab that is left": 0.02}}, "trials_in_r²SCAN": [{"kick_eV": 4.835, "outcome": "O comes clear, but would fall back", "after_fs": 107, "steps_calculated": 46, "highest_rise_Å": 2.24, "kinetic_energy_along_the_normal_eV": 0.02, "binding_that_remains_eV": 0.1, "spare_eV": -0.08, "gained_by_changes_of_spin_state_eV": 0.01, "drift_of_the_total_energy_%_of_the_kick": 0.1}, {"kick_eV": 5.101, "outcome": "O leaves", "after_fs": 72, "steps_calculated": 34, "highest_rise_Å": 2.39, "kinetic_energy_along_the_normal_eV": 0.3, "binding_that_remains_eV": 0.08, "spare_eV": 0.18, "gained_by_changes_of_spin_state_eV": 0.09, "drift_of_the_total_energy_%_of_the_kick": 0.6}, {"kick_eV": 7.005, "outcome": "O leaves", "after_fs": 37, "steps_calculated": 26, "highest_rise_Å": 2.31, "kinetic_energy_along_the_normal_eV": 2.19, "binding_that_remains_eV": 0.09, "spare_eV": 2.11, "gained_by_changes_of_spin_state_eV": 0.4, "drift_of_the_total_energy_%_of_the_kick": -0.2}], "the_slowest_flight_that_left": {"about": "In r²SCAN, after the kick of 5.101 eV. The rise, the kinetic energy and the pull are along the normal, for the centre of mass of the kicked atoms with any ligands that hung on them, less any that have broken away. Their moment is that within the PAW spheres, which hold only part of it.", "columns": ["fs", "rise_Å", "kinetic_energy_eV", "the_cell's_potential_energy_eV", "pull_back_eV_per_Å", "moment_μB"], "rows": [[7.35, 0.53, 3.2, 1.89, 5.24, 0.0], [17.44, 1.05, 1.52, 3.44, 2.55, 1.11], [32.83, 1.56, 0.58, 4.35, 0.86, 1.36], [53.83, 2.04, 0.32, 4.66, 0.25, 1.5]], "hardest_pull_eV_per_Å": 5.24, "at_a_rise_of_Å": 0.53, "as_O_comes_clear": {"angle_from_the_normal_deg": 10, "kinetic_energy_of_its_sideways_motion_eV": 0.01, "kinetic_energy_of_the_slab_eV": 0.19, "largest_move_of_an_atom_of_the_slab_Å": 0.12}}, "least_energy_of_a_particle_that_could_give_the_kick": {"about": "By the kinematics of one elastic head-on collision, from the r²SCAN threshold. They hold only for one direct hit from behind the atom, as by an electron that has crossed a thin foil, and aren't thresholds for a plasma's ions.", "an_ion_eV": {"He": 7.68, "Ne": 4.98, "Ar": 6.02, "Kr": 9.13, "Xe": 12.7}, "an_electron_keV": 34.7}, "tests_of_the_method": {"The frozen removal energy in r²SCAN on a shifted 3×4 mesh": {"eV": 4.78, "difference_eV": -0.01, "difference_%": -0.2}}, "structure": {"about": "In Å, with atoms counted from 0.", "cell": [[10.788, 0.0, 0.0], [0.0, 8.504, 0.0], [0.0, 0.0, 23.3]], "symbols": ["Ru", "Ru", "Ru", "Ru", "Ru", "Ru", "Ru", "Ru", "Ru", "Ru", "Ru", "Ru", "Ru", "Ru", "Ru", "Ru", "Ru", "Ru", "Ru", "Ru", "Ru", "Ru", "Ru", "Ru", "Ru", "Ru", "Ru", "Ru", "O", "O", "O", "Ru", "Ru", "Ru", "Ru", "Ru", "Ru", "Ru", "Ru", "Ru", "Ru", "Ru", "Ru", "O", "O", "O", "Ru", "Ru", "Ru", "Ru", "Ru", "Ru", "Ru", "Ru", "Ru", "Ru", "Ru", "Ru", "Ru", "Ru", "Ru", "Ru", "Ru", "Ru", "Ru", "Ru", "Ru", "Ru", "Ru", "Ru", "O", "O", "O", "O", "O", "O"], "positions": [[2.697, 1.063, 2.0], [2.697, 5.315, 2.0], [5.394, 1.063, 2.0], [5.394, 5.315, 2.0], [8.091, 1.063, 2.0], [8.091, 5.315, 2.0], [0.0, 1.063, 2.0], [0.0, 5.315, 2.0], [4.045, 3.189, 2.779], [4.045, 7.441, 2.779], [6.742, 3.189, 2.779], [6.742, 7.441, 2.779], [9.44, 3.189, 2.779], [9.44, 7.441, 2.779], [1.348, 3.189, 2.779], [1.348, 7.441, 2.779], [4.048, 1.067, 4.288], [4.046, 5.306, 4.264], [5.395, 3.192, 5.078], [5.394, 7.436, 5.069], [5.394, 1.075, 6.633], [5.393, 5.313, 6.667], [6.743, 3.163, 7.435], [6.743, 7.455, 7.373], [6.742, 1.137, 9.076], [6.742, 5.283, 8.911], [8.106, 3.325, 9.952], [8.085, 7.412, 9.726], [8.091, 0.73, 10.521], [6.739, 3.466, 11.286], [6.74, 6.299, 10.661], [6.741, 1.067, 4.289], [6.742, 5.306, 4.265], [8.091, 3.191, 5.075], [8.091, 7.439, 5.069], [8.093, 1.074, 6.629], [8.092, 5.314, 6.663], [9.44, 3.165, 7.445], [9.44, 7.459, 7.372], [9.44, 1.135, 9.077], [9.438, 5.29, 8.917], [10.77, 3.324, 9.952], [10.791, 7.412, 9.722], [10.789, 0.727, 10.522], [9.437, 3.47, 11.318], [9.44, 6.313, 10.664], [9.442, 1.067, 4.288], [9.439, 5.306, 4.263], [10.789, 3.192, 5.078], [10.788, 7.436, 5.069], [10.788, 1.075, 6.633], [10.787, 5.313, 6.667], [12.138, 3.163, 7.435], [12.137, 7.455, 7.372], [12.136, 1.137, 9.077], [12.136, 5.283, 8.911], [13.499, 3.325, 9.952], [13.479, 7.412, 9.726], [1.347, 1.067, 4.289], [1.348, 5.306, 4.264], [2.697, 3.191, 5.075], [2.697, 7.439, 5.069], [2.699, 1.073, 6.63], [2.698, 5.314, 6.663], [4.045, 3.165, 7.445], [4.046, 7.459, 7.371], [4.046, 1.135, 9.077], [4.044, 5.29, 8.917], [5.376, 3.324, 9.952], [5.397, 7.412, 9.722], [5.395, 0.727, 10.522], [4.043, 3.47, 11.317], [4.046, 6.313, 10.664], [12.134, 3.466, 11.285], [13.485, 0.729, 10.521], [12.134, 6.299, 10.661]], "held_atoms": [0, 1, 2, 3, 4, 5, 6, 7, 8, 9, 10, 11, 12, 13, 14, 15], "kicked_atoms": [44], "direction_of_the_kick": [0, 0, 1], "moves_of_over_0.2_Å_by_the_end_of_the_trial_at_5.101_eV": {"O 44": [-0.03, -0.18, 2.39]}}, "run_times": ["r²SCAN relaxation in VASP (76 atoms): 1,526 s on 32 vCPUs (AMD EPYC).", "single point in VASP (r²SCAN), 7 runs (75 to 76 atoms): 516 to 3,000 s each on 32 vCPUs (AMD EPYC, Intel Xeon).", "single points of a free atom or molecule in VASP, in several spin states (r²SCAN) (1 atoms): 37 s on 16 vCPUs (AMD EPYC).", "a leg of a r²SCAN trajectory in VASP, 10 runs (76 atoms): 4,408 to 13,396 s each on 32 vCPUs (AMD EPYC, Intel Xeon).", "single points in VASP (r²SCAN, r²SCAN+rVV10, PBEsol, RPBE), 2 runs (75 to 76 atoms): 688 to 1,183 s each on 32 vCPUs (AMD EPYC, Intel Xeon).", "single points of a free atom or molecule in VASP, in several spin states (r²SCAN, r²SCAN+rVV10, PBEsol, RPBE) (1 atoms): 45 s on 16 vCPUs (AMD EPYC).", "r²SCAN single point in VASP, with Bader's charges by critic2 (76 atoms): 550 s on 32 vCPUs (Intel Xeon)."]}